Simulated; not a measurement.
{"title": "On bare hexagonal La₂O₃(0001), SiCl₄ converts the oxide: one La atom leaves with Cl ligands, and the rest of the reagent stays", "sort": "conversion", "process": "A model of a step in thermal atomic layer etching. Materials and reagents are varied systematically, so this pair needn't be a known or workable etch.", "surface": "bare hexagonal La₂O₃(0001). The reacting atom is one of the top La atoms, chosen for its low coordination. It starts with 6 O as neighbours.", "notation": "Each energy is that of its equation's right side less the left, so it's negative where energy is released. What isn't in square brackets is a gas.", "series": [{"series": "On oxides, SiCl₄ converts the oxide: a metal atom leaves with Cl ligands, and the rest of the reagent stays", "what_changes": "the surface", "here": "bare hexagonal La₂O₃(0001)"}, {"series": "On bare hexagonal La₂O₃(0001), a reagent converts the oxide: one La atom leaves with Cl ligands, and the rest of the reagent stays", "what_changes": "the reagent", "here": "SiCl₄"}, {"series": "On bare hexagonal La₂O₃(0001), MCl₄ converts the oxide: one La atom leaves with Cl ligands, and the rest of the reagent stays", "what_changes": "the central atom M", "here": "Si"}], "method": {"slab": "The slab was cut from the bulk crystal, with 2 layers of five planes, of which the lowest is held. Its back is bare and relaxed. For this record DFT relaxed all but the 45 held atoms of the slab's 90 (La₃₆O₅₄), in a periodic cell of 11.79 by 11.79 Å at 120° (1.20 nm²) that is 30 Å high.", "dft": "Plane-wave PAW DFT in our DFT code, with a cutoff of 570 eV (around which the plane waves fade out), a 2×2 mesh of k-points shifted from Γ by 0.5 and 0.5 of a step, Gaussian smearing of 0.02 eV and a dipole correction. Each gas is one molecule in a box, at the same cutoff. Structures were converged on r²SCAN+rVV10's own forces, to 0.03 eV/Å unless a doubt says otherwise, by our optimiser, in which a learned potential only chooses the next point. Each energy is then a single point with a search for lower electronic states, magnetic ones included. The values in HSE06-D3(BJ), rev-vdW-DF2, RPBE and ωB97M-V are such single points on r²SCAN+rVV10's structures, and not those methods' own minima or saddles. RPBE has no dispersion term, so can put a state that dispersion binds, as it does a large adsorbed molecule, far too high.", "search": "Each changed surface was searched with the potential PET-MAD-S 1.6, learned from r²SCAN without spin, with D3(BJ) added, in 480 relaxations from random starts, short hot dynamics, ligands placed anew and hops of anions. Only forms in which every ligand is whole and bonded to some metal atom or the new centre, and no other metal atom has moved by over 1.6 Å, were counted. Those counts include a deeper search, from new starts and with more moves of anions, for the surface with 1 Si in place of its La atom, and 1 Cl adsorbed. Molecules' shapes and spins were searched with the learned potential OrbMol-v2. DFT relaxed the lowest one or few of each, and its own lowest is given. A lower form may exist."}, "known_errors": ["This sort of step hasn't been checked against measurements on surfaces.", "A search with twice the effort and another seed led DFT to a form of one of the changed surfaces over 0.1 eV lower in 11 of 46 repeated cases (by up to 1.33 eV). Those repeats were made without any deeper search. On halides, slabs with 1.5 to 2.1 times the atoms changed 12 cases' energies by 0.076 eV on average (2.1% of their mean size), and by at most 0.22. VASP, on the same structures and where it found the same total moments, changed 26 cases' energies by 0.035 eV on average (1.3% of their mean size), and by at most 0.18. A finer k-mesh changed 24 cases' energies by 0.007 eV on average (0.2% of their mean size), and by at most 0.08.", "With two or more ligands on the atom, one search alone can miss a far lower form. ", "Molecules and crystals passed our check of the changes between like cases, against measured or tabulated enthalpies, which include the vibrations that these energies lack. r²SCAN+rVV10's mean errors, with their shares of the enthalpies' mean size, were 0.17 eV (5%) for 19 sublimations of halides, 0.10 eV (9%) for 13 gaseous dimers and adducts, 0.31 eV (33%) for 9 gas reactions that each exchange two to four F for Cl (half of it from InF₃ alone) and 0.33 eV (35%) for 4 reactions that form gaseous acetylacetonates. In the first two groups its values mostly lie above the enthalpies. On r²SCAN+rVV10's structures the four shares were 4, 8, 50 and 52% in HSE06-D3(BJ); 11, 10, 39 and 46% in rev-vdW-DF2; 43, 42, 41 and 53% in RPBE; 4, 5, 35 and 24% in ωB97M-V.", "Energies are electronic ones, extrapolated to no smearing, with no zero-point, thermal or entropy terms and no spin–orbit coupling. They hold for this slab and coverage, and the slab's size wasn't varied for this case.", "These are differences between minima. No barrier was calculated, nor any decomposition of the ligands, and each gas is the one written molecule, though some would condense or form larger ones.", "A conversion counts from the free reagent and the bare surface, so it includes the binding of all that stays. The merely adsorbed reagent may lie far lower, so a negative value doesn't show that the oxide is etched."], "values": [{"quantity": "energy of the conversion", "definition": "[the starting surface] + SiCl₄ → [the surface with 1 Si in place of its La atom, and 1 Cl adsorbed] + LaCl₃", "eV": {"r²SCAN+rVV10": -1.33, "HSE06-D3(BJ)": -1.34, "rev-vdW-DF2": -1.03, "RPBE": -1.4, "ωB97M-V": -1.28}, "agreement": "The 4 methods with dispersion agree on the sign, and span 0.31 eV, or 23% of r²SCAN+rVV10's value. RPBE, without dispersion, has the same sign as r²SCAN+rVV10."}], "notes": ["In the converted surface, 1 of the surface's own O has changed site. That state's energy includes this, on which the methods can differ much."], "states": {"about": "All of these are r²SCAN+rVV10's, unless a key names another method. An atom's number is its place in the cell, and a bonded neighbour is any atom within about 1.3 times the sum of the covalent radii. A slab's gap and edges are those of the whole thin slab at its k-points, surface states and underside included, so they aren't the material's own. Those points omit Γ, so they can overstate even the slab's gap, and serve only to compare states. Where a molecule has no bound empty level, its LUMO is a state of its box. The dipole is the whole cell's, and is positive where its positive end is on top. Numbers differ from state to state. Positions are those of the reacting atom, its ligands and their bonded neighbours, or of the atoms around a vacancy, with the vacuum along +z.", "each": [{"state": "the starting surface", "formula": "La₃₆O₅₄", "bonded_neighbours_Å": {"La78": "O87 2.35, O90 2.35, O86 2.35, O69 2.72, O70 2.72, O72 2.72"}, "bonds_that_tie_it_to_the_surface_Å": {"La78": [2.35, 2.35, 2.35, 2.72, 2.72, 2.72]}, "bader_charges_e": {"La78": 2.09}, "gap_eV": {"r²SCAN+rVV10": 4.45, "HSE06-D3(BJ)": 5.39}, "band_edges_from_the_vacuum_eV": {"r²SCAN+rVV10": {"highest_filled": -5.74, "lowest_empty": -1.29}, "HSE06-D3(BJ)": {"highest_filled": -6.37, "lowest_empty": -0.98}}, "dipole_e_Å": 0.01, "positions_Å": "O69 0.00 6.80 14.16; O70 1.96 10.20 14.16; O72 3.92 6.80 14.16; La78 1.96 7.94 15.67; O86 1.96 5.67 16.27; O87 0.00 9.07 16.27; O90 3.92 9.07 16.27"}, {"state": "SiCl₄", "formula": "SiCl₄", "bonded_neighbours_Å": {"Si1": "Cl3 2.02, Cl2 2.02, Cl5 2.02, Cl4 2.02"}, "bader_charges_e": {"Si1": 3.03, "Cl5": -0.76}}, {"state": "the surface with 1 Si in place of its La atom, and 1 Cl adsorbed", "formula": "La₃₅SiO₅₄Cl", "other_starts_relaxed_by_dft_lie_higher_by_eV": [0.18, 0.27, 0.27], "bonded_neighbours_Å": {"Si90": "O89 1.59, O86 1.64, O85 1.65, O69 1.74"}, "bonds_that_tie_it_to_the_surface_Å": {"Si90": [1.59, 1.64, 1.65, 1.74]}, "ligands'_bonds_to_metal_atoms_Å": ["Cl: Cl91–La78 2.87, Cl91–La80 2.87"], "bader_charges_e": {"Si90": 3.27, "Cl91": -0.78}, "gap_eV": {"r²SCAN+rVV10": 4.0, "HSE06-D3(BJ)": 5.09}, "band_edges_from_the_vacuum_eV": {"r²SCAN+rVV10": {"highest_filled": -5.88, "lowest_empty": -1.88}, "HSE06-D3(BJ)": {"highest_filled": -6.53, "lowest_empty": -1.44}}, "dipole_e_Å": -0.28, "positions_Å": "O69 -0.14 6.73 14.27; La78 3.83 11.40 15.70; La80 5.90 7.83 15.70; O85 1.62 6.06 16.08; O86 0.17 8.58 16.09; O89 2.13 8.04 14.34; Si90 1.06 7.42 15.33; Cl91 4.00 9.11 17.43"}, {"state": "LaCl₃", "formula": "LaCl₃", "bonded_neighbours_Å": {"La1": "Cl3 2.58, Cl4 2.58, Cl2 2.58"}, "bader_charges_e": {"La1": 2.07, "Cl2": -0.69, "Cl3": -0.69, "Cl4": -0.69}, "homo_lumo_gap_eV": {"r²SCAN+rVV10": 4.88, "HSE06-D3(BJ)": 5.58}, "positions_Å": "La1 8.31 8.38 8.52; Cl2 6.22 7.99 7.06; Cl3 9.83 6.35 8.91; Cl4 9.49 10.66 8.24"}]}, "run_times": ["r²SCAN+rVV10 relaxation in our DFT code, with the learned potential PET-MAD choosing the steps, 5 runs (90 to 91 atoms): 78 to 251 s each on 16 vCPUs (AMD EPYC, Intel Xeon).", "r²SCAN+rVV10 single point in our DFT code, with a search for lower electronic states, 5 runs (90 to 91 atoms): 175 to 568 s each on 16 vCPUs (AMD EPYC, Intel Xeon).", "search for low forms with the learned potential PET-MAD and D3(BJ), 4 runs (91 to 92 atoms): 1,879 to 3,362 s each on 16 vCPUs (AMD EPYC).", "search for low forms with the learned potential PET-MAD and D3(BJ) (90 atoms): 1,950 s on 32 vCPUs (AMD EPYC).", "rev-vdW-DF2 single point in our DFT code, with a search for lower electronic states, 2 runs (90 to 91 atoms): 117 to 332 s each on 16 vCPUs (AMD EPYC, Intel Xeon).", "RPBE single point in our DFT code, with a search for lower electronic states, 2 runs (90 to 91 atoms): 113 to 399 s each on 16 vCPUs (AMD EPYC, Intel Xeon).", "HSE06-D3(BJ) single point in our DFT code, with a search for lower electronic states (90 atoms): 36 s on one H200.", "ωB97M-V single point in our DFT code, with a search for lower electronic states (90 atoms): 90 s on one H200.", "search for a molecule's low forms with the learned potential OrbMol-v2, 2 runs (4 to 5 atoms): 12 to 13 s each on 8 vCPUs (AMD EPYC).", "r²SCAN+rVV10 relaxation of a molecule in our DFT code, with the learned potential OrbMol-v2 choosing the steps, 2 runs (4 to 5 atoms): 17 s each on 16 vCPUs (AMD EPYC).", "r²SCAN+rVV10 single point of a molecule in our DFT code, with a search for lower electronic states, 2 runs (4 to 5 atoms): 31 to 38 s each on 8 vCPUs (AMD EPYC).", "rev-vdW-DF2 single point of a molecule in our DFT code, with a search for lower electronic states, 2 runs (4 to 5 atoms): 20 to 26 s each on 8 vCPUs (AMD EPYC).", "RPBE single point of a molecule in our DFT code, with a search for lower electronic states, 2 runs (4 to 5 atoms): 10 to 13 s each on 8 vCPUs (AMD EPYC).", "HSE06-D3(BJ) single point of a molecule in our DFT code, with a search for lower electronic states, 2 runs (4 to 5 atoms): 25 to 31 s each on 8 vCPUs (AMD EPYC).", "ωB97M-V single point of a molecule in our DFT code, with a search for lower electronic states, 2 runs (4 to 5 atoms): 78 to 87 s each on 8 vCPUs (AMD EPYC).", "a run of our DFT code that needed more memory, 2 runs (91 atoms): 385 to 2,155 s each on 16 vCPUs (AMD EPYC, Intel Xeon).", "HSE06-D3(BJ) single point in our DFT code, with a search for lower electronic states (91 atoms): 628 s on 32 vCPUs (AMD EPYC).", "ωB97M-V single point in our DFT code, with a search for lower electronic states (91 atoms): 5,642 s on 32 vCPUs (Intel Xeon)."]}